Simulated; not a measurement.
{"formula": "SmPd2Ga2", "space_group": "I4/mmm", "property": "electric field gradients and quadrupole couplings", "method": {"name": "r²SCAN", "program": "our DFT code", "known_error": "In our tests on 74 crystals, 83 quadrupole couplings of various elements lay typically 10% from the measured ones, and within 25% four times in five, though small ones can be far off."}, "notes": ["The gradients are for atoms at rest. Vzz is the tensor's principal value of largest size. A coupling is the size of eQVzz/h, for the isotope's tabulated quadrupole moment Q (Stone, IAEA, INDC(NDS)-0833, 2021).", "The gradient at Pd is what is left of large parts that cancel. In our repeats of gradients over 0.3 × 10²¹ V/m² that passed our other checks, our DFT code's and VASP's sizes differed by over a quarter at 3 of 36 sites of Pd and 12 of 55 of Pt.", "In our tests on five metals of lanthanides with 4f in the core, each relaxed in both codes, our DFT code's and VASP's gradients at atoms other than the lanthanide and Pt differed by up to a quarter, and small ones and their asymmetries by more.", "Any hyperfine field from the 4f moments of Sm is left out.", "The remaining notes are on the crystal's structure and ground state.", "A real form can lie above another if it is made at high pressure or temperature. DFT can also misrank two forms, as r²SCAN puts rutile above anatase, and hcp Co above bcc.", "Sm is calculated as trivalent, with its 4f electrons held in the core, so their moment and levels are left out. Its PAW file is pslibrary's, regenerated with an added f projector that was set by agreement with VASP."], "caution": "Some of these results are doubtful; see the notes after them.", "values": {"sites": {"Sm": {"Vzz_1e21_V_per_m2": null}, "Pd": {"Vzz_1e21_V_per_m2": -1.07, "asymmetry": 0.0, "isotope": "105Pd", "quadrupole_coupling_size_MHz": 17.1, "highest_NQR_line_MHz": 5.13}, "Ga": {"Vzz_1e21_V_per_m2": 0.79, "asymmetry": 0.0, "Vzz_axis": "along c (towards a neighbouring Ga)", "isotope": "69Ga", "quadrupole_coupling_size_MHz": 3.28, "highest_NQR_line_MHz": 1.64}}}, "structure": {"cell": {"a": 4.219, "c": 10.456}, "sites": [["Sm", "2a", 0, 0, 0], ["Pd", "4d", 0, 0.5, 0.25], ["Ga", "4e", 0, 0, 0.3792]], "relaxed_in": "r²SCAN", "starting_structure": "a measured one from the Crystallography Open Database"}, "ground_state": {"method": "r²SCAN", "program": "our DFT code", "energy_above_hull_meV_per_atom": 26, "magnetic_order_without_4f_moments": "none"}, "notes_on_the_results": {"notes": ["In 10²¹ V/m², Vzz comes out as −2.44 (asymmetry 0.00) at Sm. That isn't given as a value, since the 4f electrons are frozen as a round shell, which leaves out their own gradient.", "By Löwdin's projections, Ga's p orbital along the axis of Vzz holds 0.77 electrons, and the two across it 0.82 each on average. These counts move charge from anions to cations, so they compare only between sites with like neighbours, and to about 0.03 electron. In our tests an imbalance of under 0.2 electron followed the gradient poorly.", "At Pd, a coarser mesh of k-points may change the gradient by up to a quarter, or by 0.04 × 10²¹ V/m² where it is small.", "The remaining notes are on the crystal's structure and ground state.", "Another structure of this formula, one built by analogy with a form of CePd₂Ga₂, in space group P4/nmm, lies 21 meV per atom below the crystal."]}, "run_times": {"this_property": ["Our DFT code, r²SCAN single point with electric field gradients, 2 runs (5 atoms): 17 s (1,944 k-points) and 36 s (4,608 k-points) on 4 vCPUs (AMD EPYC).", "Our DFT code, r²SCAN single point (5 atoms, 972 k-points): 14 s on 4 vCPUs (AMD EPYC).", "Together these used 4.5 vCPU-minutes."]}}